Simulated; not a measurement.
{"material": "HfCo₂ on AlGaN₂(10-10)", "family": "contacts to nitride semiconductors", "design": {"semiconductor": "AlGaN2", "face": "(10-10)", "contact": "HfCo2"}, "name": "HfCo₂ on AlGaN₂(10-10)", "semiconductor": "AlGaN2", "semiconductor_face": "(10-10)", "contact": "HfCo2", "contact_structure": "relaxed from COD 1524140", "contact_space_group": "Fd-3m", "spin": "collinear, started from parallel moments", "terminating_element": null, "segregated_element": null, "method": "Periodic cells of alternating semiconductor and contact, each with two interfaces and its own orientation of the contact, which takes the strain. The learned potential PET-MAD chose each cell's endings and arrangement. Our DFT code then relaxed all but the semiconductor's middle in r²SCAN (PAW, 480 eV). A barrier joins r²SCAN's Fermi level to the bulk's HSE06 band edges through the electrostatic potential in that middle, with spin–orbit coupling in the valence edge. It is the named face's, and the interface energy is the mean of that face's and the opposite one's. The interface energy is against the bulk semiconductor and the strained contact, whose strain energy is r²SCAN's, at the chemical potentials given, which are in the middle of any range that is left free, and against the pure element for any added atoms. What any stress in that crystal adds to their difference is taken out. The comparison with measurements doesn't test that strain energy. The interface energy with no reservoir has each cell at the potentials that favour it least, of those that the two crystals allow with the difference between the two mixed elements held as given. A relaxation has settled once its forces are under 0.12 eV/Å and the next step promises under 0.03 eV, or once they are under 0.35 eV/Å and two steps have gained under 0.03 eV.", "check_against_measurements": {"summary": "This method failed its comparison with measurements on such contacts. Against published electron barriers of 13 contacts on GaN and AlN, it was 1.16 eV off (root mean square), though studies of n-type and p-type layers differ by more than that among themselves. Within one study, the difference between two contacts was 1.00 eV off, which is worse than the 0.42 eV of predicting none. AlGaN₂, BN, most compounds and interface energies are unchecked. That comparison came before the search was made to favour stoichiometric faces, and a rerun of most of its cases was still worse than predicting none. The calculated gaps of GaN and AlN are 3.15 and 5.61 eV, against a measured 3.43 (Liu et al., MRS Proceedings) and 6.02 (Physical Review B 82, 075208, 2010). So these values are this method's, and aren't known to be a real contact's.", "properties": {}}, "notes": ["with one cell, the barrier is that of the arrangement found, and another search could give a different one", "this face is nonpolar, but the ordered crystal's two sides differ, so the barrier is one side's, and is rough, as the potential's slope in the semiconductor's middle is followed in a straight line to the face", "every interface is clean and at 0 K; the search lets the outer 3 to 4 Å of each crystal mix, which for a reactive metal can take up most or all of the contact, as that may be only 11 Å thick", "the search is short and can miss the lowest arrangement, and the barriers have no image lowering or band bending", "the k-mesh is shifted to leave out the zone's centre, so states at a band's very edge aren't sampled; a negative barrier means that the Fermi level lies in the band, and its size is rough", "VASP supplied the band edges' small steps from the k-mesh to the true extrema, and the spin–orbit shift", "the two mixed elements' chemical potentials differ as the energies of formation of AlN and GaN do, or as nearly as the contact allows", "in choosing the cells, any more or less N than a stoichiometric face has was priced at whichever end of the semiconductor's range of chemical potentials favours it least", "AlGaN₂ is an ordered crystal, which stands for the alloy with equal parts"], "electron_barrier_eV": 1.72, "hole_barrier_eV": 2.46, "hse06_band_gap_eV": 4.18, "interface_energy_J_per_m2": 0.75, "interface_energy_with_no_reservoir_J_per_m2": 1.05, "values_are": "means over the cells", "cells_without_a_result": 0, "barrier_standard_error_eV": 0.27, "barrier_standard_error_is": "from the 0.27 eV by which such a contact's cells usually scatter", "chemical_potentials_against_the_elements_eV": {"Al": -2.6, "Ga": -0.65, "N": -0.65, "Hf": -0.44, "Co": -0.22}, "cells": [{"contact_face": "(100)", "contact_strains_percent": [4.6, -3.2], "area_angstrom2": 48.1, "formula": "Al24Co33Ga26Hf19N51", "electron_barrier_eV": 1.72, "hole_barrier_eV": 2.46, "interface_energy_J_per_m2": 0.75, "rough_electron_barrier_at_the_opposite_face_eV": 1.62, "k_mesh": [6, 4, 1], "largest_force_eV_per_angstrom": 0.105, "relaxation_settled": true, "thickest_mixed_layer_angstrom": 0.0, "contact_atoms": 52, "contact_atoms_over_3.6_angstrom_from_the_semiconductors": 34, "structure_from_the_learned_potential": {"lattice_angstrom": [[0.0, 5.098, 0.0], [-9.436, 0.0, 0.0], [1.419, -0.79, 38.254]], "species": ["Hf", "Hf", "Co", "Co", "Co", "Co", "Hf", "Hf", "Co", "Co", "Co", "Co", "Hf", "Hf", "Co", "Ga", "Ga", "Ga", "N", "N", "N", "N", "Al", "N", "N", "Al", "Al", "N", "Ga", "N", "Ga", "Ga", "N", "Al", "N", "Al", "N", "Al", "N", "Ga", "N", "Ga", "N", "Ga", "N", "Al", "N", "Al", "N", "Al", "N", "Ga", "N", "Ga", "N", "Ga", "N", "Al", "N", "Al", "N", "Al", "N", "Ga", "N", "Ga", "N", "Ga", "N", "Al", "N", "Al", "N", "Al", "N", "Ga", "N", "Ga", "N", "Ga", "N", "Al", "N", "Al", "N", "Al", "N", "Ga", "N", "Ga", "N", "Ga", "N", "Al", "Al", "Al", "N", "N", "N", "N", "N", "N", "Ga", "Ga", "Ga", "Al", "Al", "Al", "N", "N", "N", "N", "N", "N", "Ga", "Ga", "Hf", "Hf", "Hf", "Co", "Co", "Co", "Co", "Hf", "Hf", "Co", "Co", "Co", "Co", "Hf", "Hf", "Co", "Co", "Co", "Co", "Hf", "Hf", "Co", "Co", "Co", "Co", "Hf", "Hf", "Co", "Co", "Co", "Co", "Hf", "Hf", "Co", "Co", "Co", "Co"], "cartesian_positions_angstrom": [[-4.536, 3.127, -15.25], [-9.256, 3.126, -15.15], [-6.871, 4.35, -14.366], [-2.269, 4.333, -14.344], [-2.185, 1.831, -14.347], [-6.948, 1.831, -14.314], [-4.58, 0.573, -13.902], [-9.3, 0.63, -13.435], [-0.953, 3.274, -12.801], [-5.649, 3.025, -12.748], [-8.058, 3.27, -12.73], [-3.315, 2.887, -12.548], [-6.473, 0.374, -11.625], [-2.896, 0.288, -11.553], [-9.38, 4.759, -11.171], [-4.667, 2.604, -10.574], [-1.569, 2.669, -10.551], [-8.018, 2.663, -10.473], [-4.71, 0.552, -10.433], [-7.962, 0.696, -10.302], [-1.384, 0.672, -10.303], [-4.722, 3.192, -8.716], [-4.717, 5.092, -8.634], [-1.583, 3.228, -8.675], [-7.87, 3.237, -8.643], [-1.538, 5.122, -8.553], [-7.88, 5.131, -8.551], [-3.15, 0.577, -7.718], [-6.283, 2.537, -7.75], [-6.276, 0.579, -7.71], [-3.154, 2.537, -7.75], [-0.014, 2.547, -7.719], [-9.432, 0.597, -7.646], [-6.287, 0.008, -5.89], [-6.289, 3.208, -5.931], [-3.147, 0.008, -5.893], [-3.148, 3.208, -5.933], [-9.435, 0.007, -5.861], [-9.439, 3.214, -5.91], [-7.864, 2.55, -4.994], [-7.864, 0.584, -4.994], [-4.718, 2.55, -4.994], [-4.718, 0.584, -4.994], [-1.573, 2.55, -4.994], [-1.573, 0.584, -4.994], [-4.718, 0.012, -3.178], [-4.718, 3.217, -3.178], [-1.573, 0.012, -3.178], [-1.573, 3.217, -3.178], [-7.864, 0.012, -3.178], [-7.864, 3.217, -3.178], [-6.291, 2.55, -2.27], [-6.291, 0.584, -2.27], [-3.145, 2.55, -2.27], [-3.145, 0.584, -2.27], [-9.436, 2.55, -2.27], [-9.436, 0.584, -2.27], [-3.145, 0.012, -0.454], [-3.145, 3.217, -0.454], [-9.436, 0.012, -0.454], [-9.436, 3.217, -0.454], [-6.291, 0.012, -0.454], [-6.291, 3.217, -0.454], [-4.718, 2.55, 0.454], [-4.718, 0.584, 0.454], [-1.573, 2.55, 0.454], [-1.573, 0.584, 0.454], [-7.864, 2.55, 0.454], [-7.864, 0.584, 0.454], [-1.573, 0.012, 2.27], [-1.573, 3.217, 2.27], [-7.864, 0.012, 2.27], [-7.864, 3.217, 2.27], [-4.718, 0.012, 2.27], [-4.718, 3.217, 2.27], [-3.145, 2.55, 3.178], [-3.145, 0.584, 3.178], [-9.436, 2.55, 3.178], [-9.436, 0.584, 3.178], [-6.291, 2.55, 3.178], [-6.291, 0.584, 3.178], [-9.436, 0.012, 4.994], [-9.436, 3.217, 4.994], [-6.291, 0.012, 4.994], [-6.291, 3.217, 4.994], [-3.145, 0.012, 4.994], [-3.145, 3.217, 4.994], [-1.573, 2.552, 5.899], [-1.573, 0.588, 5.901], [-7.863, 2.558, 5.903], [-7.864, 0.594, 5.89], [-4.718, 2.552, 5.899], [-4.719, 0.588, 5.9], [-7.863, 5.12, 7.674], [-4.709, 5.108, 7.698], [-1.58, 5.108, 7.698], [-4.715, 3.214, 7.734], [-1.575, 3.214, 7.734], [-7.864, 3.226, 7.756], [-6.305, 0.606, 8.581], [-9.422, 0.606, 8.582], [-3.145, 0.567, 8.611], [-3.145, 2.529, 8.644], [-6.275, 2.57, 8.647], [-0.015, 2.57, 8.648], [-6.309, 5.148, 10.345], [-9.415, 5.148, 10.347], [-3.144, 5.069, 10.414], [-3.145, 3.179, 10.47], [-0.06, 3.253, 10.533], [-6.229, 3.253, 10.533], [-1.547, 0.593, 11.222], [-4.742, 0.592, 11.221], [-7.862, 0.598, 11.374], [-4.614, 2.518, 11.551], [-1.677, 2.517, 11.554], [-7.863, 2.669, 11.67], [-5.324, 4.912, 13.086], [-0.972, 4.913, 13.088], [-7.866, 0.783, 13.615], [-3.146, 3.48, 13.786], [-3.151, 1.138, 13.975], [-7.864, 3.478, 14.06], [-0.707, 2.336, 14.683], [-5.578, 2.334, 14.684], [-9.039, 4.939, 15.491], [-4.324, 4.806, 15.492], [-6.697, 4.932, 15.494], [-1.976, 4.81, 15.494], [-3.142, 2.301, 16.365], [-7.86, 2.248, 16.456], [-5.48, 1.01, 17.19], [-0.809, 1.014, 17.191], [-5.532, 3.559, 17.163], [-0.758, 3.563, 17.162], [-7.864, 4.807, 17.983], [-3.143, 4.851, 17.961], [-4.326, 2.321, 18.839], [-9.044, 2.283, 18.871], [-6.682, 2.279, 18.878], [-1.964, 2.327, 18.844], [-5.506, 4.851, 19.724], [-0.783, 4.846, 19.729], [-3.146, 3.6, 20.504], [-7.858, 3.569, 20.539], [-3.139, 1.049, 20.495], [-7.869, 0.996, 20.55], [-5.514, 2.304, 21.316], [-0.748, 2.294, 21.316], [-1.941, 4.878, 22.145], [-6.693, 4.845, 22.244], [-4.355, 4.897, 22.139], [-9.04, 4.815, 22.258]]}, "structure_relaxed_in_r2scan": {"lattice_angstrom": [[0.0, 5.098, 0.0], [-9.436, 0.0, 0.0], [1.575, -0.746, 38.637]], "species": ["Hf", "Hf", "Co", "Co", "Co", "Co", "Hf", "Hf", "Co", "Co", "Co", "Co", "Hf", "Hf", "Co", "Ga", "Ga", "Ga", "N", "N", "N", "N", "Al", "N", "N", "Al", "Al", "N", "Ga", "N", "Ga", "Ga", "N", "Al", "N", "Al", "N", "Al", "N", "Ga", "N", "Ga", "N", "Ga", "N", "Al", "N", "Al", "N", "Al", "N", "Ga", "N", "Ga", "N", "Ga", "N", "Al", "N", "Al", "N", "Al", "N", "Ga", "N", "Ga", "N", "Ga", "N", "Al", "N", "Al", "N", "Al", "N", "Ga", "N", "Ga", "N", "Ga", "N", "Al", "N", "Al", "N", "Al", "N", "Ga", "N", "Ga", "N", "Ga", "N", "Al", "Al", "Al", "N", "N", "N", "N", "N", "N", "Ga", "Ga", "Ga", "Al", "Al", "Al", "N", "N", "N", "N", "N", "N", "Ga", "Ga", "Hf", "Hf", "Hf", "Co", "Co", "Co", "Co", "Hf", "Hf", "Co", "Co", "Co", "Co", "Hf", "Hf", "Co", "Co", "Co", "Co", "Hf", "Hf", "Co", "Co", "Co", "Co", "Hf", "Hf", "Co", "Co", "Co", "Co", "Hf", "Hf", "Co", "Co", "Co", "Co"], "cartesian_positions_angstrom": [[-4.721, 3.127, -15.333], [-9.439, 3.182, -15.248], [-7.067, 4.4, -14.477], [-2.374, 4.406, -14.479], [-2.336, 1.82, -14.439], [-7.106, 1.817, -14.442], [-4.725, 0.568, -13.954], [-9.44, 0.675, -13.501], [-1.173, 3.194, -12.792], [-5.903, 2.998, -12.691], [-8.288, 3.186, -12.801], [-3.557, 3.006, -12.7], [-6.47, 0.358, -11.588], [-2.973, 0.363, -11.588], [-9.448, 4.647, -11.168], [-4.722, 2.643, -10.579], [-1.565, 2.661, -10.522], [-7.868, 2.661, -10.528], [-4.72, 0.586, -10.402], [-7.978, 0.656, -10.316], [-1.465, 0.66, -10.312], [-4.717, 3.205, -8.692], [-4.719, 5.1, -8.62], [-1.577, 3.233, -8.648], [-7.857, 3.229, -8.651], [-1.558, 5.125, -8.559], [-7.88, 5.122, -8.562], [-3.156, 0.59, -7.702], [-6.282, 2.545, -7.749], [-6.283, 0.587, -7.702], [-3.153, 2.547, -7.748], [0.001, 2.548, -7.739], [-9.436, 0.596, -7.655], [-6.289, 0.008, -5.896], [-6.288, 3.209, -5.919], [-3.148, 0.009, -5.896], [-3.148, 3.21, -5.917], [-9.436, 0.006, -5.875], [-9.437, 3.211, -5.911], [-7.864, 2.55, -4.994], [-7.864, 0.584, -4.994], [-4.718, 2.55, -4.994], [-4.718, 0.584, -4.994], [-1.573, 2.55, -4.994], [-1.573, 0.584, -4.994], [-4.718, 0.012, -3.178], [-4.718, 3.217, -3.178], [-1.573, 0.012, -3.178], [-1.573, 3.217, -3.178], [-7.864, 0.012, -3.178], [-7.864, 3.217, -3.178], [-6.291, 2.55, -2.27], [-6.291, 0.584, -2.27], [-3.145, 2.55, -2.27], [-3.145, 0.584, -2.27], [-9.436, 2.55, -2.27], [-9.436, 0.584, -2.27], [-3.145, 0.012, -0.454], [-3.145, 3.217, -0.454], [-9.436, 0.012, -0.454], [-9.436, 3.217, -0.454], [-6.291, 0.012, -0.454], [-6.291, 3.217, -0.454], [-4.718, 2.55, 0.454], [-4.718, 0.584, 0.454], [-1.573, 2.55, 0.454], [-1.573, 0.584, 0.454], [-7.864, 2.55, 0.454], [-7.864, 0.584, 0.454], [-1.573, 0.012, 2.27], [-1.573, 3.217, 2.27], [-7.864, 0.012, 2.27], [-7.864, 3.217, 2.27], [-4.718, 0.012, 2.27], [-4.718, 3.217, 2.27], [-3.145, 2.55, 3.178], [-3.145, 0.584, 3.178], [-9.436, 2.55, 3.178], [-9.436, 0.584, 3.178], [-6.291, 2.55, 3.178], [-6.291, 0.584, 3.178], [-9.436, 0.012, 4.994], [-9.436, 3.217, 4.994], [-6.291, 0.012, 4.994], [-6.291, 3.217, 4.994], [-3.145, 0.012, 4.994], [-3.145, 3.217, 4.994], [-1.575, 2.556, 5.914], [-1.576, 0.593, 5.892], [-7.864, 2.559, 5.911], [-7.864, 0.598, 5.874], [-4.716, 2.556, 5.914], [-4.715, 0.593, 5.892], [-7.863, 5.125, 7.67], [-4.703, 5.116, 7.704], [-1.588, 5.116, 7.704], [-4.708, 3.221, 7.734], [-1.583, 3.221, 7.734], [-7.864, 3.232, 7.738], [-6.298, 0.616, 8.551], [-9.429, 0.616, 8.55], [-3.146, 0.583, 8.621], [-3.145, 2.544, 8.687], [-6.276, 2.573, 8.65], [-0.015, 2.573, 8.649], [-6.314, 5.152, 10.322], [-9.414, 5.152, 10.322], [-3.145, 5.101, 10.454], [-3.145, 3.203, 10.505], [-0.048, 3.26, 10.49], [-6.242, 3.26, 10.491], [-1.526, 0.618, 11.229], [-4.764, 0.618, 11.229], [-7.864, 0.636, 11.267], [-4.644, 2.573, 11.611], [-1.646, 2.574, 11.61], [-7.864, 2.67, 11.64], [-5.415, 5.043, 13.1], [-0.873, 5.045, 13.099], [-7.863, 1.002, 13.865], [-3.147, 3.483, 13.815], [-3.146, 1.092, 14.067], [-7.863, 3.568, 14.082], [-0.745, 2.479, 14.67], [-5.546, 2.477, 14.673], [-9.044, 4.966, 15.614], [-4.321, 4.924, 15.582], [-6.683, 4.966, 15.615], [-1.97, 4.924, 15.58], [-3.145, 2.394, 16.46], [-7.864, 2.349, 16.498], [-5.485, 1.129, 17.288], [-0.806, 1.128, 17.287], [-5.511, 3.659, 17.293], [-0.781, 3.658, 17.292], [-7.864, 4.912, 18.097], [-3.145, 4.938, 18.09], [-4.324, 2.396, 19.003], [-9.047, 2.382, 19.002], [-6.681, 2.383, 19.003], [-1.967, 2.395, 19.002], [-5.507, 4.938, 19.923], [-0.785, 4.936, 19.923], [-3.145, 3.665, 20.712], [-7.865, 3.659, 20.72], [-3.146, 1.124, 20.705], [-7.864, 1.107, 20.728], [-5.531, 2.385, 21.535], [-0.761, 2.384, 21.534], [-1.946, 4.948, 22.393], [-6.698, 4.938, 22.464], [-4.348, 4.947, 22.39], [-9.03, 4.939, 22.467]]}}], "notes_on_the_results": {"notes": ["the search could add or remove atoms at the chemical potentials given, as if from a reservoir, and the interface energy includes what that gained; had the two crystals been their only source, with pure elements left over or the alloy's proportions shifted, the same cells would give 1.05 J/m², or less if those elements reacted in turn", "the learned potential has no spin; in r²SCAN the moments were started parallel, and some may have turned over; no other start was tried, though another order may lie lower, and the real crystal may be antiferromagnetic or nonmagnetic"]}, "run_times": ["structure search with the learned potential PET-MAD (153 atoms): 1,883 s on 16 vCPUs (AMD EPYC).", "r²SCAN relaxation in our DFT code (153 atoms): 2,143 s on 16 vCPUs (Intel Xeon).", "r²SCAN single point in our DFT code (153 atoms): 1,797 s on 60 vCPUs (AMD EPYC).", "r²SCAN relaxation of the bulk contact, strained and unstrained, in our DFT code (6 atoms): 352 s on 4 vCPUs (AMD EPYC)."]}